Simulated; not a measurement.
{"formula": "Mn2NbSe6", "space_group": "C2/m", "property": "surface energy and work function", "of": {"face": "(4 0 -1)", "termination": "Se (out of MnSe), with Mn (out of MnSe) at 1.02 Å and Se at 1.11 Å beneath it as cut"}, "method": {"name": "r²SCAN+rVV10 on a slab", "program": "dft", "known_error": "In our r²SCAN tests on four faces of Fe and Ni, work functions were 0.25 to 1.0 eV too low, and Fe's mean surface energy matched measurement; other magnets' are untested."}, "notes": ["The slab was started in the crystal's magnetic order, and no other was tried at the face.", "The surface stress is rough: in our test on one face of a metal, it went from 0.8 to 1.9 N/m with the mesh and the thickness.", "Layers, chains or molecules can stay where the learned potential left them, with forces under the limit, so the outer atoms' moves are unsure.", "The moments are sizes, for each element's outermost atoms, however deep those lie. Each is within a sphere whose radius is about 0.4 of its atom's shortest bond, so a change in that bond at the face changes the value by that alone.", "The cut isn't flat, but goes round some atoms.", "The cut breaks 3.4 Mn–Se (2.47 Å) bonds per nm², for the two new faces together.", "The slab is bare and stoichiometric. A learned potential (PET-OMat) chose its cut and starting positions, from which r²SCAN+rVV10 relaxed it. A reconstruction may have been missed, and no other thickness was tried.", "The remaining notes are on the crystal's structure and ground state.", "Without a U, r²SCAN+rVV10 can turn an insulating sulfide or selenide with moments into a metal, as r²SCAN did GaV₄S₈ in our tests, though most such metals had no gap in HSE06 either.", "r²SCAN+rVV10 can give a metal moments that are too large, or that the real one lacks, and can choose the wrong order."], "values": {"surface_energy_J_per_m2": 0.34, "work_function_eV": 5.33, "tensile_surface_stress_averaged_over_directions_N_per_m": 0.4, "outer_atoms_move_out_from_slab_middle_A": {"Se": -0.08}, "moment_within_spheres_of_topmost_atoms_μB": {"Mn": 3.57, "Nb": 0.18}, "their_moment_within_spheres_in_the_crystal_μB": {"Mn": 3.41, "Nb": 0.35}}, "structure": {"cell": {"a": 13.425, "b": 3.561, "c": 8.561, "beta": 106.36}, "sites": [["Mn", "4i", 0.3322, 0, 0.6672], ["Nb", "2a", 0, 0, 0], ["Se", "4i", 0.1448, 0, 0.5235], ["Se", "4i", 0.1967, 0, 0.1415], ["Se", "4i", 0.4735, 0, 0.2061]], "relaxed_in": "r²SCAN+rVV10", "starting_structure": "a calculated one from the Alexandria database", "slab": {"atoms": 36, "thickness_A": 13.3, "surface_cell": {"a": 3.56, "b": 16.63, "gamma": 83.9}}}, "ground_state": {"method": "r²SCAN+rVV10", "program": "dft", "energy_above_hull_meV_per_atom": 43, "magnetic_order": "ferromagnetic"}, "run_times": {"this_property": ["The learned potential PET-OMat, first guess at the structure, which DFT may not use (9 atoms): 8 s on 4 vCPUs (AMD EPYC).", "The learned potential PET-OMat, screening and relaxations of candidate slabs, 2 runs (at most 96 atoms): 58 s (1 face) and 2.6 min (16 faces) on 16 vCPUs (AMD EPYC).", "r²SCAN+rVV10 relaxation in a fixed cell, 2 runs (spin-polarised, cell with vacuum): 93 s (18 atoms, 44 k-points, 8 steps) and 5.1 min (36 atoms, 33 k-points, 9 steps) on 16 vCPUs (Intel Xeon).", "r²SCAN+rVV10 single point, 4 runs (spin-polarised): from 99 s (9 atoms, 1,056 k-points) to 4.0 min (36 atoms, 64 k-points, cell with vacuum) on 16 vCPUs (Intel Xeon), summing to 11 min.", "Together these used 5.6 vCPU-hours.", "These runs were for 2 cuts of its faces together."]}}